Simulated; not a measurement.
{"material": "amorphous Si₀.₆Sr₀.₄O₀.₉₇N₀.₄₂ on 4H-SiC", "family": "amorphous insulators on GaN and silicon carbide", "design": {"channel": "4H-SiC", "host": "Si", "guest": "Sr", "share": 0.4, "nitrogen": 0.3}, "what": "one periodic stack of amorphous Si₀.₆Sr₀.₄O₀.₉₇N₀.₄₂ and 4H-SiC(0001), with two interfaces", "formula": "Sr18C120H24N22O51Si147", "method": "Quenched from the melt with the learned potential PET-MAD, and partly relaxed in r²SCAN with the channel's inner planes held. The barriers use this stack's line-up, HSE06 edges for the channel, and dielectric-dependent PBE0 edges for the vibrating glass. The channel is two mirrored halves, whose backs are capped with hydrogen and face each other across a gap.", "check_against_measurements": {"summary": "Barriers for holes were compared with 18 photoemission values from three groups, mostly of simple oxides on GaN. A change of insulator within one group's values was 0.63 eV off, against 1.03 eV for predicting no change, but among the metal oxides alone it was hardly better than predicting no change. Barriers for electrons failed the same check (1.6 eV off, no better than no change), and oxynitrides, the interface's own dipole and the other properties are unchecked.", "properties": {"barrier for holes": {"bar": "missed, with an error in a change of 0.63 eV, where 0.5 was allowed and predicting no change gives 1.03", "least_change_taken_as_resolved": "0.65 eV"}}, "failed": {"barrier for electrons": "an error in a change of 1.63 eV, against a bar of 0.50 and 1.60 for predicting no change"}}, "known_limit": "Against 12 measured cases on GaN and SiC, ten of this method's conduction edges were within about 0.8 eV, as often high as low. MgO's was about 3 eV too low, and that of an oxide of Al and Ti 1.5 eV too high. So a change in the barrier for electrons between insulators was no better than predicting none.", "caveats": ["By our own rule, a cell is partly crystallised if its cations' strongest Bragg peak is over half a perfect crystal's. Glassy ones have 0.15 to 0.4 of it, and some lie between.", "The hybrid's gaps of these glasses can miss those of real films by about 2 eV either way. Silica's is 9.9 eV against a measured 8.9 (Afanas'ev and Stesmans, 2000), and MgO's barriers on GaN are 2.3 eV for holes and 0.1 for electrons, against a measured 1.2 and 2.8 (Supardan and colleagues, 2019)."], "against_photoemission": "This very pair wasn't compared. In the check's SiO₂ on 4H-SiC, the insulator's conduction edge over the channel's valence edge is 0.13 eV above one group's measured value, and the barrier for holes is 0.88 eV above one group's measured value. Nitrogen moves the valence edge, and this design may miss by another amount.", "quench_ps": 13.8, "partly_crystallised": false, "strongest_bragg_peak_of_the_cations": 0.154, "barriers_ev": {"electrons": 2.179, "holes": 0.512}, "r2scan_gap_at_one_k_point_ev": 0.652, "largest_force_left_ev_angstrom": 0.067, "structure_from_learned_potential": {"lattice_angstrom": [[9.228, 5.328, 0.0], [-9.228, 5.328, 0.0], [0.0, 0.0, 47.221]], "sites_fractional": [["Si", 0.0013, 0.5016, 0.5788], ["Si", 0.1645, 0.8327, 0.5805], ["Si", 0.0057, 0.0116, 0.5814], ["Si", 0.172, 0.3403, 0.5784], ["Si", 0.342, 0.6737, 0.5792], ["Si", 0.3393, 0.1733, 0.5806], ["Si", 0.5017, 0.4985, 0.5804], ["Si", 0.6755, 0.8341, 0.5816], ["Si", 0.5006, 0.0033, 0.5843], ["Si", 0.6684, 0.3388, 0.5812], ["Si", 0.8357, 0.6678, 0.5789], ["Si", 0.8353, 0.1685, 0.5808], ["C", 0.1711, 0.6697, 0.5672], ["C", 0.3326, 0.001, 0.5687], ["C", 0.1718, 0.1722, 0.5672], ["C", 0.3386, 0.5058, 0.5661], ["C", 0.5083, 0.8398, 0.5686], ["C", 0.502, 0.3352, 0.566], ["C", 0.6678, 0.666, 0.5674], ["C", 0.8369, 0.0034, 0.5675], ["C", 0.6684, 0.1688, 0.5688], ["C", 0.8363, 0.502, 0.5659], ["C", 0.0022, 0.8405, 0.5676], ["C", 0.0015, 0.3347, 0.567], ["Si", 0.1676, 0.6674, 0.5268], ["Si", 0.3333, 0.0002, 0.5278], ["Si", 0.1677, 0.1672, 0.527], ["Si", 0.3346, 0.5011, 0.5265], ["Si", 0.502, 0.8351, 0.5277], ["Si", 0.5003, 0.3336, 0.5268], ["Si", 0.6663, 0.6661, 0.5271], ["Si", 0.8336, 0.0003, 0.5272], ["Si", 0.6665, 0.1666, 0.528], ["Si", 0.8332, 0.4997, 0.5266], ["Si", 0.0007, 0.8353, 0.5272], ["Si", 0.9996, 0.3333, 0.5268], ["C", 0.1667, 0.5, 0.5138], ["C", 0.3333, 0.8333, 0.5138], ["C", 0.1667, 1.0, 0.5138], ["C", 0.3333, 0.3333, 0.5138], ["C", 0.5, 0.6667, 0.5138], ["C", 0.5, 0.1667, 0.5138], ["C", 0.6667, 0.5, 0.5138], ["C", 0.8333, 0.8333, 0.5138], ["C", 0.6667, 1.0, 0.5138], ["C", 0.8333, 0.3333, 0.5138], ["C", 0.0, 0.6667, 0.5138], ["C", 0.0, 0.1667, 0.5138], ["Si", 0.1667, 0.5, 0.4737], ["Si", 0.3333, 0.8333, 0.4737], ["Si", 0.1667, 1.0, 0.4737], ["Si", 0.3333, 0.3333, 0.4737], ["Si", 0.5, 0.6667, 0.4737], ["Si", 0.5, 0.1667, 0.4737], ["Si", 0.6667, 0.5, 0.4737], ["Si", 0.8333, 0.8333, 0.4737], ["Si", 0.6667, 1.0, 0.4737], ["Si", 0.8333, 0.3333, 0.4737], ["Si", 0.0, 0.6667, 0.4737], ["Si", 0.0, 0.1667, 0.4737], ["C", 0.1667, 0.6667, 0.4603], ["C", 0.3333, 0.0, 0.4603], ["C", 0.1667, 0.1667, 0.4603], ["C", 0.3333, 0.5, 0.4603], ["C", 0.5, 0.8333, 0.4603], ["C", 0.5, 0.3333, 0.4603], ["C", 0.6667, 0.6667, 0.4603], ["C", 0.8333, 0.0, 0.4603], ["C", 0.6667, 0.1667, 0.4603], ["C", 0.8333, 0.5, 0.4603], ["C", 0.0, 0.8333, 0.4603], ["C", 0.0, 0.3333, 0.4603], ["Si", 0.1667, 0.6667, 0.4204], ["Si", 0.3333, 0.0, 0.4204], ["Si", 0.1667, 0.1667, 0.4204], ["Si", 0.3333, 0.5, 0.4204], ["Si", 0.5, 0.8333, 0.4204], ["Si", 0.5, 0.3333, 0.4204], ["Si", 0.6667, 0.6667, 0.4204], ["Si", 0.8333, 0.0, 0.4204], ["Si", 0.6667, 0.1667, 0.4204], ["Si", 0.8333, 0.5, 0.4204], ["Si", 0.0, 0.8333, 0.4204], ["Si", 0.0, 0.3333, 0.4204], ["C", 1.0, 0.5, 0.4072], ["C", 0.1667, 0.8333, 0.4072], ["C", 0.0, 0.0, 0.4072], ["C", 0.1667, 0.3333, 0.4072], ["C", 0.3333, 0.6667, 0.4072], ["C", 0.3333, 0.1667, 0.4072], ["C", 0.5, 0.5, 0.4072], ["C", 0.6667, 0.8333, 0.4072], ["C", 0.5, 1.0, 0.4072], ["C", 0.6667, 0.3333, 0.4072], ["C", 0.8333, 0.6667, 0.4072], ["C", 0.8333, 0.1667, 0.4072], ["Si", 1.0, 0.5, 0.3671], ["Si", 0.1667, 0.8333, 0.3671], ["Si", 0.0, 0.0, 0.3671], ["Si", 0.1667, 0.3333, 0.3671], ["Si", 0.3333, 0.6667, 0.3671], ["Si", 0.3333, 0.1667, 0.3671], ["Si", 0.5, 0.5, 0.3671], ["Si", 0.6667, 0.8333, 0.3671], ["Si", 0.5, 1.0, 0.3671], ["Si", 0.6667, 0.3333, 0.3671], ["Si", 0.8333, 0.6667, 0.3671], ["Si", 0.8333, 0.1667, 0.3671], ["C", 0.1667, 0.6667, 0.3537], ["C", 0.3333, 0.0, 0.3537], ["C", 0.1667, 0.1667, 0.3537], ["C", 0.3333, 0.5, 0.3537], ["C", 0.5, 0.8333, 0.3537], ["C", 0.5, 0.3333, 0.3537], ["C", 0.6667, 0.6667, 0.3537], ["C", 0.8333, 0.0, 0.3537], ["C", 0.6667, 0.1667, 0.3537], ["C", 0.8333, 0.5, 0.3537], ["C", 0.0, 0.8333, 0.3537], ["C", 0.0, 0.3333, 0.3537], ["H", 0.1667, 0.6667, 0.331], ["H", 0.3333, 0.0, 0.331], ["H", 0.1667, 0.1667, 0.331], ["H", 0.3333, 0.5, 0.331], ["H", 0.5, 0.8333, 0.331], ["H", 0.5, 0.3333, 0.331], ["H", 0.6667, 0.6667, 0.331], ["H", 0.8333, 0.0, 0.331], ["H", 0.6667, 0.1667, 0.331], ["H", 0.8333, 0.5, 0.331], ["H", 0.0, 0.8333, 0.331], ["H", 0.0, 0.3333, 0.331], ["Si", 0.0049, 0.5057, 0.9993], ["Si", 0.1626, 0.8365, 0.0026], ["Si", 0.9965, 0.0014, 0.9971], ["Si", 0.1658, 0.3313, 0.0003], ["Si", 0.3305, 0.6726, 0.0007], ["Si", 0.3257, 0.1642, 0.0031], ["Si", 0.4986, 0.502, 0.0069], ["Si", 0.6592, 0.8381, 0.9992], ["Si", 0.4953, 0.0001, 0.0026], ["Si", 0.6546, 0.3232, 0.9989], ["Si", 0.8339, 0.6648, 0.9946], ["Si", 0.8314, 0.1747, 0.9983], ["C", 0.1647, 0.6686, 0.0148], ["C", 0.3302, 0.0011, 0.0156], ["C", 0.1609, 0.1657, 0.0145], ["C", 0.3312, 0.5028, 0.0126], ["C", 0.4966, 0.8336, 0.0146], ["C", 0.4971, 0.3342, 0.014], ["C", 0.6674, 0.6704, 0.0106], ["C", 0.8294, 0.0023, 0.0112], ["C", 0.6633, 0.1671, 0.0141], ["C", 0.8285, 0.4953, 0.01], ["C", 0.9923, 0.8325, 0.0123], ["C", 0.0022, 0.3379, 0.0124], ["Si", 0.1662, 0.6668, 0.054], ["Si", 0.3325, 0.9998, 0.0545], ["Si", 0.1645, 0.1654, 0.0537], ["Si", 0.3323, 0.5004, 0.054], ["Si", 0.4997, 0.8338, 0.054], ["Si", 0.5001, 0.3333, 0.0544], ["Si", 0.6683, 0.6685, 0.0531], ["Si", 0.8328, 0.0007, 0.0522], ["Si", 0.6669, 0.1672, 0.0535], ["Si", 0.8329, 0.4991, 0.052], ["Si", 0.9979, 0.8331, 0.0526], ["Si", 0.0, 0.3338, 0.0529], ["C", 0.1667, 0.5, 0.0665], ["C", 0.3333, 0.8333, 0.0665], ["C", 0.1667, 1.0, 0.0665], ["C", 0.3333, 0.3333, 0.0665], ["C", 0.5, 0.6667, 0.0665], ["C", 0.5, 0.1667, 0.0665], ["C", 0.6667, 0.5, 0.0665], ["C", 0.8333, 0.8333, 0.0665], ["C", 0.6667, 1.0, 0.0665], ["C", 0.8333, 0.3333, 0.0665], ["C", 0.0, 0.6667, 0.0665], ["C", 0.0, 0.1667, 0.0665], ["Si", 0.1667, 0.5, 0.1066], ["Si", 0.3333, 0.8333, 0.1066], ["Si", 0.1667, 1.0, 0.1066], ["Si", 0.3333, 0.3333, 0.1066], ["Si", 0.5, 0.6667, 0.1066], ["Si", 0.5, 0.1667, 0.1066], ["Si", 0.6667, 0.5, 0.1066], ["Si", 0.8333, 0.8333, 0.1066], ["Si", 0.6667, 1.0, 0.1066], ["Si", 0.8333, 0.3333, 0.1066], ["Si", 0.0, 0.6667, 0.1066], ["Si", 0.0, 0.1667, 0.1066], ["C", 0.1667, 0.6667, 0.12], ["C", 0.3333, 0.0, 0.12], ["C", 0.1667, 0.1667, 0.12], ["C", 0.3333, 0.5, 0.12], ["C", 0.5, 0.8333, 0.12], ["C", 0.5, 0.3333, 0.12], ["C", 0.6667, 0.6667, 0.12], ["C", 0.8333, 0.0, 0.12], ["C", 0.6667, 0.1667, 0.12], ["C", 0.8333, 0.5, 0.12], ["C", 0.0, 0.8333, 0.12], ["C", 0.0, 0.3333, 0.12], ["Si", 0.1667, 0.6667, 0.16], ["Si", 0.3333, 0.0, 0.16], ["Si", 0.1667, 0.1667, 0.16], ["Si", 0.3333, 0.5, 0.16], ["Si", 0.5, 0.8333, 0.16], ["Si", 0.5, 0.3333, 0.16], ["Si", 0.6667, 0.6667, 0.16], ["Si", 0.8333, 0.0, 0.16], ["Si", 0.6667, 0.1667, 0.16], ["Si", 0.8333, 0.5, 0.16], ["Si", 0.0, 0.8333, 0.16], ["Si", 0.0, 0.3333, 0.16], ["C", 1.0, 0.5, 0.1732], ["C", 0.1667, 0.8333, 0.1732], ["C", 0.0, 0.0, 0.1732], ["C", 0.1667, 0.3333, 0.1732], ["C", 0.3333, 0.6667, 0.1732], ["C", 0.3333, 0.1667, 0.1732], ["C", 0.5, 0.5, 0.1732], ["C", 0.6667, 0.8333, 0.1732], ["C", 0.5, 1.0, 0.1732], ["C", 0.6667, 0.3333, 0.1732], ["C", 0.8333, 0.6667, 0.1732], ["C", 0.8333, 0.1667, 0.1732], ["Si", 1.0, 0.5, 0.2133], ["Si", 0.1667, 0.8333, 0.2133], ["Si", 0.0, 0.0, 0.2133], ["Si", 0.1667, 0.3333, 0.2133], ["Si", 0.3333, 0.6667, 0.2133], ["Si", 0.3333, 0.1667, 0.2133], ["Si", 0.5, 0.5, 0.2133], ["Si", 0.6667, 0.8333, 0.2133], ["Si", 0.5, 1.0, 0.2133], ["Si", 0.6667, 0.3333, 0.2133], ["Si", 0.8333, 0.6667, 0.2133], ["Si", 0.8333, 0.1667, 0.2133], ["C", 0.1667, 0.6667, 0.2266], ["C", 0.3333, 0.0, 0.2266], ["C", 0.1667, 0.1667, 0.2266], ["C", 0.3333, 0.5, 0.2266], ["C", 0.5, 0.8333, 0.2266], ["C", 0.5, 0.3333, 0.2266], ["C", 0.6667, 0.6667, 0.2266], ["C", 0.8333, 0.0, 0.2266], ["C", 0.6667, 0.1667, 0.2266], ["C", 0.8333, 0.5, 0.2266], ["C", 0.0, 0.8333, 0.2266], ["C", 0.0, 0.3333, 0.2266], ["H", 0.1667, 0.6667, 0.2493], ["H", 0.3333, 0.0, 0.2493], ["H", 0.1667, 0.1667, 0.2493], ["H", 0.3333, 0.5, 0.2493], ["H", 0.5, 0.8333, 0.2493], ["H", 0.5, 0.3333, 0.2493], ["H", 0.6667, 0.6667, 0.2493], ["H", 0.8333, 0.0, 0.2493], ["H", 0.6667, 0.1667, 0.2493], ["H", 0.8333, 0.5, 0.2493], ["H", 0.0, 0.8333, 0.2493], ["H", 0.0, 0.3333, 0.2493], ["Si", 0.4507, 0.1252, 0.9519], ["Sr", 0.5198, 0.9353, 0.7038], ["O", 0.6257, 0.8408, 0.9645], ["Sr", 0.2999, 0.994, 0.6492], ["N", 0.3176, 0.5358, 0.6611], ["N", 0.1841, 0.7389, 0.9172], ["N", 0.9496, 0.6055, 0.6613], ["N", 0.1748, 0.0153, 0.8808], ["Sr", 0.1293, 0.5601, 0.6888], ["Sr", 0.0317, 0.1273, 0.8637], ["O", 0.3066, 0.7868, 0.6676], ["O", 0.8433, 0.9982, 0.6589], ["O", 0.9944, 0.3111, 0.8989], ["N", 0.4769, 0.478, 0.6176], ["O", 0.3809, 0.9126, 0.7794], ["O", 0.0326, 0.2502, 0.6606], ["Si", 0.1772, 0.1693, 0.9534], ["O", 0.8541, 0.1722, 0.6162], ["O", 0.197, 0.3443, 0.7284], ["O", 0.1435, 0.8633, 0.8311], ["Si", 0.4335, 0.3102, 0.8463], ["O", 0.5592, 0.8101, 0.7715], ["N", 0.3612, 0.1395, 0.8335], ["Sr", 0.8178, 0.3879, 0.9339], ["Sr", 0.5987, 0.9446, 0.8628], ["O", 0.9966, 0.9478, 0.7426], ["O", 0.8747, 0.4661, 0.8258], ["O", 0.5636, 0.6629, 0.8588], ["O", 0.5905, 0.7655, 0.7206], ["N", 0.3906, 0.0746, 0.9183], ["Si", 0.2313, 0.321, 0.8033], ["N", 0.3146, 0.7078, 0.7369], ["Si", 0.4956, 0.8658, 0.7972], ["O", 0.0183, 0.0492, 0.6163], ["Sr", 0.8729, 0.23, 0.8048], ["Si", 0.716, 0.8326, 0.65], ["O", 0.6048, 0.2824, 0.9643], ["N", 0.717, 0.5221, 0.702], ["O", 0.9149, 0.3575, 0.7117], ["N", 0.6577, 0.3513, 0.6164], ["O", 0.108, 0.7024, 0.773], ["Si", 0.7639, 0.2574, 0.7291], ["O", 0.7147, 0.1591, 0.9027], ["O", 0.1613, 0.8267, 0.9682], ["O", 0.274, 0.5575, 0.8628], ["O", 0.8319, 0.2033, 0.9651], ["Sr", 0.7994, 0.3216, 0.6527], ["N", 0.4834, 0.9954, 0.9664], ["Si", 0.5092, 0.3387, 0.6309], ["O", 0.6193, 0.2379, 0.7107], ["Sr", 0.9772, 0.8061, 0.9123], ["O", 0.9663, 0.7559, 0.707], ["O", 0.184, 0.3612, 0.6132], ["O", 0.8546, 0.6682, 0.6131], ["Sr", 0.1468, 0.9995, 0.7892], ["Sr", 0.5407, 0.2138, 0.7923], ["O", 0.2182, 0.2123, 0.9201], ["O", 0.8204, 0.4054, 0.879], ["Si", 0.9507, 0.1262, 0.6371], ["Sr", 0.0751, 0.4738, 0.755], ["Si", 0.3454, 0.8898, 0.9052], ["O", 0.0403, 0.5395, 0.9639], ["O", 0.8373, 0.1809, 0.8528], ["Sr", 0.2649, 0.2952, 0.6812], ["Sr", 0.8038, 0.0273, 0.9289], ["O", 0.3533, 0.6578, 0.615], ["O", 0.708, 0.8292, 0.6152], ["N", 0.0155, 0.0255, 0.9613], ["N", 0.3238, 0.16, 0.9672], ["N", 0.8141, 0.6375, 0.8669], ["O", 0.4823, 0.9952, 0.6178], ["O", 0.4403, 0.3359, 0.7217], ["O", 0.6099, 0.3843, 0.8406], ["O", 0.3551, 0.1934, 0.6158], ["Si", 0.4686, 0.7025, 0.7447], ["O", 0.3489, 0.9131, 0.8704], ["Si", 0.1769, 0.7008, 0.9515], ["Sr", 0.9492, 0.1143, 0.7092], ["O", 0.6141, 0.0245, 0.8093], ["Si", 0.2555, 0.9843, 0.8523], ["Si", 0.8437, 0.2637, 0.8816], ["O", 0.7781, 0.3152, 0.7616], ["Si", 0.3414, 0.3672, 0.7457], ["N", 0.3664, 0.414, 0.8301], ["Si", 0.0889, 0.9178, 0.7187], ["Si", 0.9829, 0.6502, 0.6277], ["Si", 0.2552, 0.8028, 0.756], ["Si", 0.304, 0.1505, 0.8994], ["O", 0.1877, 0.3231, 0.9658], ["N", 0.4206, 0.7327, 0.821], ["N", 0.5674, 0.8222, 0.662], ["Si", 0.3299, 0.4943, 0.6276], ["O", 0.407, 0.3018, 0.8815], ["Sr", 0.2411, 0.4982, 0.9094], ["N", 0.8074, 0.892, 0.8843], ["O", 0.9969, 0.5139, 0.6138], ["O", 0.4453, 0.5425, 0.7531], ["Sr", 0.1403, 0.6396, 0.8268], ["Si", 0.8467, 0.6495, 0.6817], ["Si", 0.5722, 0.3591, 0.6987], ["O", 0.2268, 0.9122, 0.7347], ["O", 0.1493, 0.0336, 0.6934], ["Si", 0.4044, 0.5923, 0.8409], ["O", 0.8333, 0.6543, 0.9609], ["N", 0.3105, 0.2737, 0.776], ["Si", 0.4821, 0.8465, 0.9502], ["N", 0.3286, 0.6927, 0.9641], ["O", 0.088, 0.1668, 0.8142], ["N", 0.4818, 0.8579, 0.9153], ["O", 0.1522, 0.4173, 0.7967], ["O", 0.7375, 0.0944, 0.7289], ["Si", 0.7337, 0.7341, 0.8684], ["Sr", 0.7501, 0.6964, 0.7403], ["Si", 0.3989, 0.7189, 0.654], ["O", 0.7826, 0.7393, 0.6644], ["O", 0.1338, 0.8003, 0.6159], ["N", 0.4934, 0.2985, 0.6661], ["Si", 0.7827, 0.4811, 0.8514]]}, "structure_after_r2scan": {"lattice_angstrom": [[9.228, 5.328, 0.0], [-9.228, 5.328, 0.0], [0.0, 0.0, 47.221]], "sites_fractional": [["Si", 0.0004, 0.4988, 0.5785], ["Si", 0.1633, 0.8292, 0.5805], ["Si", 0.0043, 0.0077, 0.5809], ["Si", 0.1702, 0.337, 0.5783], ["Si", 0.3406, 0.6701, 0.5791], ["Si", 0.3381, 0.1698, 0.5803], ["Si", 0.5005, 0.4951, 0.5803], ["Si", 0.6743, 0.8309, 0.5815], ["Si", 0.4996, 0.9997, 0.584], ["Si", 0.6679, 0.3357, 0.5811], ["Si", 0.8351, 0.6653, 0.5788], ["Si", 0.8347, 0.1654, 0.5807], ["C", 0.1707, 0.6671, 0.5671], ["C", 0.3316, 0.998, 0.5686], ["C", 0.1709, 0.1696, 0.567], ["C", 0.3374, 0.5029, 0.566], ["C", 0.507, 0.8363, 0.5685], ["C", 0.5014, 0.3324, 0.5659], ["C", 0.667, 0.6633, 0.5673], ["C", 0.8356, 0.0004, 0.5674], ["C", 0.6682, 0.1662, 0.5687], ["C", 0.8355, 0.4996, 0.5657], ["C", 0.0015, 0.8378, 0.5674], ["C", 0.0004, 0.3321, 0.5668], ["Si", 0.1677, 0.6671, 0.5269], ["Si", 0.3329, 0.9996, 0.5278], ["Si", 0.1676, 0.1668, 0.527], ["Si", 0.3346, 0.5006, 0.5266], ["Si", 0.5019, 0.8345, 0.5278], ["Si", 0.5003, 0.3332, 0.5268], ["Si", 0.6661, 0.6655, 0.5272], ["Si", 0.8333, 0.9998, 0.5273], ["Si", 0.6666, 0.1662, 0.5281], ["Si", 0.8329, 0.4992, 0.5266], ["Si", 0.0006, 0.835, 0.5272], ["Si", 0.9993, 0.3328, 0.5268], ["C", 0.1667, 0.5, 0.5138], ["C", 0.3333, 0.8333, 0.5138], ["C", 0.1667, 1.0, 0.5138], ["C", 0.3333, 0.3333, 0.5138], ["C", 0.5, 0.6667, 0.5138], ["C", 0.5, 0.1667, 0.5138], ["C", 0.6667, 0.5, 0.5138], ["C", 0.8333, 0.8333, 0.5138], ["C", 0.6667, 1.0, 0.5138], ["C", 0.8333, 0.3333, 0.5138], ["C", 0.0, 0.6667, 0.5138], ["C", 0.0, 0.1667, 0.5138], ["Si", 0.1667, 0.5, 0.4737], ["Si", 0.3333, 0.8333, 0.4737], ["Si", 0.1667, 1.0, 0.4737], ["Si", 0.3333, 0.3333, 0.4737], ["Si", 0.5, 0.6667, 0.4737], ["Si", 0.5, 0.1667, 0.4737], ["Si", 0.6667, 0.5, 0.4737], ["Si", 0.8333, 0.8333, 0.4737], ["Si", 0.6667, 1.0, 0.4737], ["Si", 0.8333, 0.3333, 0.4737], ["Si", 0.0, 0.6667, 0.4737], ["Si", 0.0, 0.1667, 0.4737], ["C", 0.1667, 0.6667, 0.4603], ["C", 0.3333, 0.0, 0.4603], ["C", 0.1667, 0.1667, 0.4603], ["C", 0.3333, 0.5, 0.4603], ["C", 0.5, 0.8333, 0.4603], ["C", 0.5, 0.3333, 0.4603], ["C", 0.6667, 0.6667, 0.4603], ["C", 0.8333, 0.0, 0.4603], ["C", 0.6667, 0.1667, 0.4603], ["C", 0.8333, 0.5, 0.4603], ["C", 0.0, 0.8333, 0.4603], ["C", 0.0, 0.3333, 0.4603], ["Si", 0.1667, 0.6667, 0.4204], ["Si", 0.3333, 0.0, 0.4204], ["Si", 0.1667, 0.1667, 0.4204], ["Si", 0.3333, 0.5, 0.4204], ["Si", 0.5, 0.8333, 0.4204], ["Si", 0.5, 0.3333, 0.4204], ["Si", 0.6667, 0.6667, 0.4204], ["Si", 0.8333, 0.0, 0.4204], ["Si", 0.6667, 0.1667, 0.4204], ["Si", 0.8333, 0.5, 0.4204], ["Si", 0.0, 0.8333, 0.4204], ["Si", 0.0, 0.3333, 0.4204], ["C", 1.0, 0.5, 0.4072], ["C", 0.1667, 0.8333, 0.4072], ["C", 0.0, 0.0, 0.4072], ["C", 0.1667, 0.3333, 0.4072], ["C", 0.3333, 0.6667, 0.4072], ["C", 0.3333, 0.1667, 0.4072], ["C", 0.5, 0.5, 0.4072], ["C", 0.6667, 0.8333, 0.4072], ["C", 0.5, 1.0, 0.4072], ["C", 0.6667, 0.3333, 0.4072], ["C", 0.8333, 0.6667, 0.4072], ["C", 0.8333, 0.1667, 0.4072], ["Si", 1.0, 0.5, 0.3671], ["Si", 0.1667, 0.8333, 0.3671], ["Si", 0.0, 0.0, 0.3671], ["Si", 0.1667, 0.3333, 0.3671], ["Si", 0.3333, 0.6667, 0.3671], ["Si", 0.3333, 0.1667, 0.3671], ["Si", 0.5, 0.5, 0.3671], ["Si", 0.6667, 0.8333, 0.3671], ["Si", 0.5, 1.0, 0.3671], ["Si", 0.6667, 0.3333, 0.3671], ["Si", 0.8333, 0.6667, 0.3671], ["Si", 0.8333, 0.1667, 0.3671], ["C", 0.1667, 0.6667, 0.3537], ["C", 0.3333, 0.0, 0.3537], ["C", 0.1667, 0.1667, 0.3537], ["C", 0.3333, 0.5, 0.3537], ["C", 0.5, 0.8333, 0.3537], ["C", 0.5, 0.3333, 0.3537], ["C", 0.6667, 0.6667, 0.3537], ["C", 0.8333, 0.0, 0.3537], ["C", 0.6667, 0.1667, 0.3537], ["C", 0.8333, 0.5, 0.3537], ["C", 0.0, 0.8333, 0.3537], ["C", 0.0, 0.3333, 0.3537], ["H", 0.1667, 0.6667, 0.331], ["H", 0.3333, 0.0, 0.331], ["H", 0.1667, 0.1667, 0.331], ["H", 0.3333, 0.5, 0.331], ["H", 0.5, 0.8333, 0.331], ["H", 0.5, 0.3333, 0.331], ["H", 0.6667, 0.6667, 0.331], ["H", 0.8333, 0.0, 0.331], ["H", 0.6667, 0.1667, 0.331], ["H", 0.8333, 0.5, 0.331], ["H", 0.0, 0.8333, 0.331], ["H", 0.0, 0.3333, 0.331], ["Si", 0.0041, 0.5029, 0.9991], ["Si", 0.1623, 0.8337, 0.002], ["Si", 0.9971, 0.9991, 0.9967], ["Si", 0.1663, 0.3286, 0.9997], ["Si", 0.3299, 0.6698, 0.0007], ["Si", 0.3266, 0.1621, 0.0026], ["Si", 0.4988, 0.5002, 0.0067], ["Si", 0.659, 0.8352, 0.9992], ["Si", 0.4964, 0.9979, 0.0023], ["Si", 0.6552, 0.3213, 0.9986], ["Si", 0.8332, 0.663, 0.9948], ["Si", 0.8315, 0.1718, 0.9979], ["C", 0.164, 0.6663, 0.0147], ["C", 0.3305, 0.9987, 0.0152], ["C", 0.1617, 0.1638, 0.0143], ["C", 0.3309, 0.5004, 0.0126], ["C", 0.4964, 0.8313, 0.0147], ["C", 0.4975, 0.3326, 0.0138], ["C", 0.6671, 0.6685, 0.011], ["C", 0.8297, 0.0001, 0.0111], ["C", 0.664, 0.1654, 0.014], ["C", 0.8285, 0.4936, 0.01], ["C", 0.9934, 0.831, 0.0122], ["C", 0.0026, 0.3354, 0.0121], ["Si", 0.1661, 0.6666, 0.0538], ["Si", 0.3322, 0.9993, 0.0542], ["Si", 0.1645, 0.165, 0.0535], ["Si", 0.3322, 0.4999, 0.0539], ["Si", 0.4996, 0.8336, 0.0539], ["Si", 0.5001, 0.3329, 0.0542], ["Si", 0.6681, 0.6679, 0.0531], ["Si", 0.8328, 0.0002, 0.052], ["Si", 0.6671, 0.1669, 0.0533], ["Si", 0.8329, 0.4985, 0.0519], ["Si", 0.9982, 0.8328, 0.0523], ["Si", 0.0002, 0.3333, 0.0526], ["C", 0.1667, 0.5, 0.0665], ["C", 0.3333, 0.8333, 0.0665], ["C", 0.1667, 1.0, 0.0665], ["C", 0.3333, 0.3333, 0.0665], ["C", 0.5, 0.6667, 0.0665], ["C", 0.5, 0.1667, 0.0665], ["C", 0.6667, 0.5, 0.0665], ["C", 0.8333, 0.8333, 0.0665], ["C", 0.6667, 1.0, 0.0665], ["C", 0.8333, 0.3333, 0.0665], ["C", 0.0, 0.6667, 0.0665], ["C", 0.0, 0.1667, 0.0665], ["Si", 0.1667, 0.5, 0.1066], ["Si", 0.3333, 0.8333, 0.1066], ["Si", 0.1667, 1.0, 0.1066], ["Si", 0.3333, 0.3333, 0.1066], ["Si", 0.5, 0.6667, 0.1066], ["Si", 0.5, 0.1667, 0.1066], ["Si", 0.6667, 0.5, 0.1066], ["Si", 0.8333, 0.8333, 0.1066], ["Si", 0.6667, 1.0, 0.1066], ["Si", 0.8333, 0.3333, 0.1066], ["Si", 0.0, 0.6667, 0.1066], ["Si", 0.0, 0.1667, 0.1066], ["C", 0.1667, 0.6667, 0.12], ["C", 0.3333, 0.0, 0.12], ["C", 0.1667, 0.1667, 0.12], ["C", 0.3333, 0.5, 0.12], ["C", 0.5, 0.8333, 0.12], ["C", 0.5, 0.3333, 0.12], ["C", 0.6667, 0.6667, 0.12], ["C", 0.8333, 0.0, 0.12], ["C", 0.6667, 0.1667, 0.12], ["C", 0.8333, 0.5, 0.12], ["C", 0.0, 0.8333, 0.12], ["C", 0.0, 0.3333, 0.12], ["Si", 0.1667, 0.6667, 0.16], ["Si", 0.3333, 0.0, 0.16], ["Si", 0.1667, 0.1667, 0.16], ["Si", 0.3333, 0.5, 0.16], ["Si", 0.5, 0.8333, 0.16], ["Si", 0.5, 0.3333, 0.16], ["Si", 0.6667, 0.6667, 0.16], ["Si", 0.8333, 0.0, 0.16], ["Si", 0.6667, 0.1667, 0.16], ["Si", 0.8333, 0.5, 0.16], ["Si", 0.0, 0.8333, 0.16], ["Si", 0.0, 0.3333, 0.16], ["C", 1.0, 0.5, 0.1732], ["C", 0.1667, 0.8333, 0.1732], ["C", 0.0, 0.0, 0.1732], ["C", 0.1667, 0.3333, 0.1732], ["C", 0.3333, 0.6667, 0.1732], ["C", 0.3333, 0.1667, 0.1732], ["C", 0.5, 0.5, 0.1732], ["C", 0.6667, 0.8333, 0.1732], ["C", 0.5, 1.0, 0.1732], ["C", 0.6667, 0.3333, 0.1732], ["C", 0.8333, 0.6667, 0.1732], ["C", 0.8333, 0.1667, 0.1732], ["Si", 1.0, 0.5, 0.2133], ["Si", 0.1667, 0.8333, 0.2133], ["Si", 0.0, 0.0, 0.2133], ["Si", 0.1667, 0.3333, 0.2133], ["Si", 0.3333, 0.6667, 0.2133], ["Si", 0.3333, 0.1667, 0.2133], ["Si", 0.5, 0.5, 0.2133], ["Si", 0.6667, 0.8333, 0.2133], ["Si", 0.5, 1.0, 0.2133], ["Si", 0.6667, 0.3333, 0.2133], ["Si", 0.8333, 0.6667, 0.2133], ["Si", 0.8333, 0.1667, 0.2133], ["C", 0.1667, 0.6667, 0.2266], ["C", 0.3333, 0.0, 0.2266], ["C", 0.1667, 0.1667, 0.2266], ["C", 0.3333, 0.5, 0.2266], ["C", 0.5, 0.8333, 0.2266], ["C", 0.5, 0.3333, 0.2266], ["C", 0.6667, 0.6667, 0.2266], ["C", 0.8333, 0.0, 0.2266], ["C", 0.6667, 0.1667, 0.2266], ["C", 0.8333, 0.5, 0.2266], ["C", 0.0, 0.8333, 0.2266], ["C", 0.0, 0.3333, 0.2266], ["H", 0.1667, 0.6667, 0.2493], ["H", 0.3333, 0.0, 0.2493], ["H", 0.1667, 0.1667, 0.2493], ["H", 0.3333, 0.5, 0.2493], ["H", 0.5, 0.8333, 0.2493], ["H", 0.5, 0.3333, 0.2493], ["H", 0.6667, 0.6667, 0.2493], ["H", 0.8333, 0.0, 0.2493], ["H", 0.6667, 0.1667, 0.2493], ["H", 0.8333, 0.5, 0.2493], ["H", 0.0, 0.8333, 0.2493], ["H", 0.0, 0.3333, 0.2493], ["Si", 0.4515, 0.1193, 0.9515], ["Sr", 0.5183, 0.9162, 0.7046], ["O", 0.6247, 0.8336, 0.9646], ["Sr", 0.3003, 0.9879, 0.6496], ["N", 0.313, 0.5275, 0.6609], ["N", 0.1827, 0.7293, 0.9169], ["N", 0.9447, 0.595, 0.6609], ["N", 0.1751, 0.0032, 0.8803], ["Sr", 0.1236, 0.5522, 0.6887], ["Sr", 0.0303, 0.1133, 0.8637], ["O", 0.3025, 0.7776, 0.6674], ["O", 0.84, 0.9882, 0.6584], ["O", 0.9926, 0.2944, 0.8986], ["N", 0.473, 0.4701, 0.6172], ["O", 0.3808, 0.89, 0.7792], ["O", 0.0344, 0.2378, 0.6605], ["Si", 0.179, 0.1648, 0.9529], ["O", 0.8536, 0.1666, 0.6161], ["O", 0.1941, 0.3209, 0.7285], ["O", 0.1454, 0.8469, 0.8311], ["Si", 0.4364, 0.294, 0.8458], ["O", 0.5577, 0.7881, 0.7706], ["N", 0.3642, 0.1228, 0.8332], ["Sr", 0.8166, 0.3759, 0.9331], ["Sr", 0.5959, 0.9245, 0.8619], ["O", 0.993, 0.9298, 0.7431], ["O", 0.8781, 0.4542, 0.8256], ["O", 0.5628, 0.6424, 0.8591], ["O", 0.5859, 0.7394, 0.7198], ["N", 0.3913, 0.065, 0.9181], ["Si", 0.2302, 0.3004, 0.8034], ["N", 0.3128, 0.6883, 0.7362], ["Si", 0.497, 0.8442, 0.7967], ["O", 0.0162, 0.042, 0.6157], ["Sr", 0.8709, 0.2196, 0.8051], ["Si", 0.7121, 0.8223, 0.6498], ["O", 0.6049, 0.2784, 0.9641], ["N", 0.7135, 0.507, 0.7017], ["O", 0.9135, 0.3431, 0.7114], ["N", 0.6565, 0.3457, 0.6162], ["O", 0.1076, 0.6775, 0.7733], ["Si", 0.762, 0.2409, 0.7285], ["O", 0.7132, 0.1469, 0.9032], ["O", 0.16, 0.8205, 0.9677], ["O", 0.2727, 0.5361, 0.8624], ["O", 0.8322, 0.1974, 0.9646], ["Sr", 0.7892, 0.3081, 0.6536], ["N", 0.4854, 0.9911, 0.9661], ["Si", 0.5075, 0.3318, 0.6306], ["O", 0.6205, 0.2217, 0.7087], ["Sr", 0.9768, 0.7975, 0.9123], ["O", 0.9624, 0.7412, 0.7069], ["O", 0.1809, 0.3569, 0.6129], ["O", 0.8539, 0.6634, 0.6129], ["Sr", 0.1368, 0.9762, 0.7894], ["Sr", 0.5291, 0.1843, 0.7905], ["O", 0.2192, 0.2031, 0.9195], ["O", 0.8214, 0.3912, 0.8787], ["Si", 0.9482, 0.1168, 0.6369], ["Sr", 0.0779, 0.451, 0.7542], ["Si", 0.3457, 0.8799, 0.9053], ["O", 0.038, 0.5341, 0.9638], ["O", 0.8322, 0.1632, 0.853], ["Sr", 0.2647, 0.2871, 0.6814], ["Sr", 0.804, 0.0166, 0.9288], ["O", 0.3519, 0.6513, 0.6149], ["O", 0.7055, 0.8222, 0.6149], ["N", 0.017, 0.0223, 0.961], ["N", 0.3255, 0.156, 0.9667], ["N", 0.8179, 0.6253, 0.8663], ["O", 0.4807, 0.99, 0.6174], ["O", 0.4379, 0.3139, 0.7218], ["O", 0.6132, 0.3704, 0.8403], ["O", 0.3538, 0.1866, 0.6155], ["Si", 0.4649, 0.679, 0.7441], ["O", 0.3498, 0.8999, 0.8704], ["Si", 0.1758, 0.6938, 0.9512], ["Sr", 0.9485, 0.0956, 0.7086], ["O", 0.6163, 0.0034, 0.8084], ["Si", 0.2565, 0.9697, 0.8521], ["Si", 0.8412, 0.2478, 0.8816], ["O", 0.7699, 0.2949, 0.761], ["Si", 0.3382, 0.3436, 0.7459], ["N", 0.3681, 0.3955, 0.8294], ["Si", 0.0864, 0.9009, 0.7193], ["Si", 0.9809, 0.644, 0.6276], ["Si", 0.253, 0.7806, 0.7561], ["Si", 0.3043, 0.1389, 0.8989], ["O", 0.1912, 0.3198, 0.9653], ["N", 0.4232, 0.7136, 0.821], ["N", 0.5641, 0.8145, 0.6614], ["Si", 0.3271, 0.4868, 0.6276], ["O", 0.4105, 0.2882, 0.881], ["Sr", 0.2378, 0.4872, 0.9091], ["N", 0.8057, 0.876, 0.8842], ["O", 0.9961, 0.5094, 0.6134], ["O", 0.4401, 0.5192, 0.7531], ["Sr", 0.1431, 0.6234, 0.8264], ["Si", 0.8416, 0.6373, 0.6816], ["Si", 0.5698, 0.3433, 0.6984], ["O", 0.221, 0.8899, 0.7354], ["O", 0.1488, 0.0185, 0.6942], ["Si", 0.4043, 0.5715, 0.8407], ["O", 0.8289, 0.6521, 0.9611], ["N", 0.3065, 0.2499, 0.7761], ["Si", 0.4815, 0.8399, 0.9502], ["N", 0.3275, 0.6878, 0.9642], ["O", 0.0858, 0.1477, 0.8146], ["N", 0.4813, 0.8474, 0.9154], ["O", 0.1525, 0.3978, 0.7966], ["O", 0.7381, 0.0789, 0.7281], ["Si", 0.7318, 0.7157, 0.869], ["Sr", 0.7477, 0.6767, 0.7416], ["Si", 0.3951, 0.7102, 0.6539], ["O", 0.7784, 0.7289, 0.6645], ["O", 0.1321, 0.7956, 0.6158], ["N", 0.4905, 0.2871, 0.6656], ["Si", 0.7848, 0.4673, 0.8511]]}, "definitions": "The barrier for holes is the channel's valence edge less the insulator's, and that for electrons is the insulator's conduction edge less the channel's. By our own rule, the glass's valence edge passes over one filled level for every 20 anions, which in oxides usually puts it 0.2 to 0.7 eV under the highest, and with nitrogen can put it further. Its conduction edge passes over up to as many empty levels that are spread over fewer than ten atoms.", "run_times": ["r²SCAN and HSE06 on the channel's crystal (8 atoms): 8 s on 16 vCPUs (Intel Xeon).", "melt, quench and vibrations of the glass with PET-MAD, 6 runs (115 atoms): 3,086 to 3,284 s each on 4 vCPUs (AMD EPYC).", "r²SCAN relaxation of the glass in the DFT code, 6 runs (115 atoms): 226 to 850 s each on 16 vCPUs (AMD EPYC, Intel Xeon).", "levels of the glass in the DFT code, once with HSE06 and twice with dielectric-dependent PBE0, 6 runs (115 atoms): 249 to 459 s each on 16 vCPUs (AMD EPYC, Intel Xeon).", "melt and quench of the insulator on the channel with PET-MAD, 10 runs (286 atoms): 946 to 1,832 s each on 16 vCPUs (AMD EPYC, Intel Xeon).", "r²SCAN relaxation of the stack in the DFT code, 10 runs (382 atoms): 162 to 600 s each on 16 vCPUs (AMD EPYC, Intel Xeon)."]}